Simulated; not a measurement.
{"formula": "KTlAsSe3", "space_group": "Pmmn", "property": "optical response and colour of a metal", "method": {"name": "r²SCAN+rVV10", "program": "dft", "known_error": "In our tests on 21 metals, its reflectance near 633 nm missed the measured one by 4 percentage points in the median, but by 19 to 28 in copper, TiN and AuAl₂, and in an earlier test by 38 in VN."}, "notes": ["The spectrum is that of independent particles, without local fields or spin–orbit coupling. The free electrons' damping isn't calculated, but taken as 0.1 eV. The transitions between bands are smeared by 0.1 eV, and their lifetimes, which would smooth peaks and dips, are left out.", "A reflectance is a flat surface's at normal incidence, and the colour is that of its mirror reflection in daylight. They and ε are means over polarisations. The film is free-standing and has that mean ε, and the sunlight is AM1.5G. The sphere is far smaller than the wavelength, and a value for a range is a mean over photon energy. The dip is the lowest clear local minimum from 390 to 750 nm, and its place is only rough.", "The lowest plasmon is taken as the first energy at which ε₁ rises through zero with an ε₂ under 2, or under 5 if that zero is sharp. The strongest peak of energy loss can lie far higher."], "caution": "Some of these results are doubtful; see the notes after them.", "structure": {"origin_choice": 2, "cell": {"a": 4.455, "b": 7.365, "c": 11.168}, "sites": [["K", "2a", 0.25, 0.25, 0.1574], ["Tl", "2b", 0.25, 0.75, 0.4464], ["As", "2a", 0.25, 0.25, 0.816], ["Se", "2b", 0.25, 0.75, 0.0805], ["Se", "4e", 0.25, 0.5027, 0.6894]], "relaxed_in": "r²SCAN+rVV10", "starting_structure": "a calculated one from the Alexandria database"}, "values": {"unscreened_plasma_energy_of_free_electrons_eV": 2.55, "least_unscreened_plasma_energy_over_polarisations_eV": 0.19, "polarisation_of_plasmon_and_onset": "along a", "lowest_plasmon_eV": 1.66, "interband_onset_eV": 0.51, "width_of_clear_window_above_plasmon_eV": 0.06, "reflectance_percent": {"450 nm": 22, "550 nm": 23, "633 nm": 21, "650 nm": 20}, "permittivity_at_633_nm": {"ε1": 6.7, "ε2": 2.2}, "dip_in_reflectance": {"wavelength_nm": 690, "reflectance_percent": 20}, "interband_ε2": {"0.5 eV": 0.41, "0.75 eV": 1.7, "1 eV": 1.4, "1.25 eV": 1.3, "1.5 eV": 1.3, "2 eV": 2.2, "3 eV": 3.2, "5 eV": 7.2}, "colour_CIELAB": {"L*": 54, "a*": 0, "b*": 0, "C*": 0}, "sunlight_absorbed_by_an_opaque_piece_percent": 69, "daylight_through_a_10_nm_film_percent": 67, "width_of_hyperbolic_range_eV": 1.26, "absorption_of_a_small_sphere_in_water_um2_per_um3": {"400 to 700 nm": 6.9, "700 to 1350 nm": 11}, "mean_interband_ε2_from_800_to_2500_nm": 1.4}, "ground_state": {"method": "r²SCAN+rVV10", "program": "dft", "energy_above_hull_meV_per_atom": 38, "magnetic_order": "none"}, "notes_on_the_results": {"notes": ["The free electrons' plasma energy is 2.55 eV (4.4 along a, 0.3 along b and 0.2 along c). The plasmon is given for light polarised along a, where the crystal conducts best. With the transitions between bands, the lowest plasmon lies at 1.66 eV, where that polarisation's ε₁ rises through zero and ε₂, with the free electrons' part, is 1.2. By axis, the lowest plasmons are: 1.66 eV along a, none under 8 eV (a zero at 6.81 eV is too damped) along b and 6.38 eV along c.", "Up to 8 eV, the mean ε₂ of the transitions between bands has local peaks of 1.7 at 0.8 eV, 3.9 at 2.3 eV and 10 at 4.6 eV. For light polarised along a, the ε₂ of the transitions between bands first reaches 1 at 0.51 eV. It stays under 1 from the plasmon up to 1.72 eV, which is a clear window of 0.06 eV, less than the transitions are smeared by.", "At 633 nm, by axis, ε is 2.0 + 1.8i along a, 8.8 + 1.7i along b and 9.4 + 3.0i along c. Depending on the polarisation, it reflects 9% along a, 25% along b and 27% along c, a contrast of 18 points.", "Between 0.5 and 5 eV, a small sphere of it in water absorbs with its most prominent peak at 1.42 eV, where its cross-section for each volume is 36 μm² per μm³ and ε is −3.3 + 1.4i for the polarisation that absorbs most. By 5 eV that cross-section has risen further, to 46. The sphere's plasmon needs ε₁ near −3.5 and a small ε₂.", "From 0.3 eV, the lowest energy that is looked at, to 1.56 eV the crystal is hyperbolic: ε₁ is negative for one polarisation and positive for another, and in both larger in size than ε₂. The loss matters least at 0.50 eV, where ε is −65 + 16i along a, 8.4 + 0.22i along b and 7.9 + 0.19i along c. Its upper end is set by the negative ε₁, and just beyond it ε is −1.1 + 1.2i along a.", "Its free electrons move almost only along one direction. Such a metal often opens a gap by a Peierls distortion, which needs a larger cell or less symmetry than the relaxation allows.", "The remaining notes are on the crystal's structure and ground state.", "The crystal's relaxation began in space group P2_1/m with 12 atoms in the primitive cell, and ended within 0.03 Å of the higher symmetry of space group Pmmn."]}, "run_times": {"this_property": ["r²SCAN+rVV10 single point with independent-particle optics (12 atoms, 160 k-points, 80-point k-mesh for the optics, 185 bands, k·p interpolation between the k-points): 64 s on 16 vCPUs (Intel Xeon)."]}}